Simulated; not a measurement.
{"formula": "CeMoO4Cl", "space_group": "Pc", "property": "the band gap in LAK, TASK, mTASK or HLE17, semilocal stand-ins for a hybrid", "method": {"name": "a meta-GGA made for gaps, starting from the crystal as relaxed in r²SCAN+U (U = 1 eV on Ce and 2.7 eV on Mo)", "program": "VASP 6.6.1", "settings": {"functional": "LAK"}, "run_in": "LAK", "in_general": "Each meta-GGA is self-consistent on the ground state's structure and magnetic order, without spin–orbit coupling. Against measured gaps, our mean signed errors for s–p semiconductors and for insulators over 4.5 eV were: TASK +0.1 and −0.5 eV, mTASK +0.4 and +0.5, LAK −0.2 and −2.4, HLE17 −0.3 and −1.7, and r²SCAN −0.6 and −2.5. All were low for oxides with empty d shells, and TASK averaged −0.7 in oxides and fluorides. VASP gives the levels, and our own scripts find the band edges. Any check in GPAW calls Libxc through a wrapper of our own for LAK and HLE17, and makes some of its PAW files afresh.", "caveats": ["In an insulator, potentials of this kind put the f levels of Ce too near the Fermi level. So a real gap that involves them usually comes out too small, and is often missing where the shell holds electrons."]}, "notes": ["In an insulator, potentials of this kind put the f levels of Ce too near the Fermi level. So a real gap that involves them usually comes out too small, and is often missing where the shell holds electrons."], "structure": {"cell": {"a": 9.585, "b": 5.846, "c": 7.906, "beta": 90.02}, "sites": [["Ce", "2a", 0, 0.053, 0], ["Ce", "2a", 0.419, 0.4463, 0.2489], ["Mo", "2a", 0.5666, 0.0019, 0.0325], ["Mo", "2a", 0.8526, 0.494, 0.7816], ["O", "2a", 0.4745, 0.2686, 0.5256], ["O", "2a", 0.4811, 0.2619, 0.9672], ["O", "2a", 0.5534, 0.0662, 0.2518], ["O", "2a", 0.6733, 0.5079, 0.2438], ["O", "2a", 0.7459, 0.016, 0.4973], ["O", "2a", 0.8649, 0.4318, 0.0013], ["O", "2a", 0.9391, 0.2311, 0.2757], ["O", "2a", 0.9441, 0.2388, 0.7177], ["Cl", "2a", 0.1876, 0.4852, 0.9961], ["Cl", "2a", 0.2316, 0.0113, 0.2487]], "relaxed_in": "r²SCAN+U (U = 1 eV on Ce and 2.7 eV on Mo)", "starting_structure": "a measured one from the Crystallography Open Database"}, "values": {"band_gap_in_LAK_in_eV": 0.79, "excess_of_the_least_direct_gap_over_the_band_gap_in_LAK_in_eV": 0.01}, "notes_on_the_results": {"notes": ["Band gap in LAK, by VASP, on the structure and in the magnetic order that r²SCAN+U gave: 0.79 eV, from the top of the valence bands at the zone-boundary point k = (0.5, 0, 0) in the majority spin to the bottom of the conduction bands at Γ in the other. The least direct gap within one spin is 0.80 eV, at the zone-boundary point k = (0.5, 0, 0). It has no U, but was started by a run in r²SCAN with one, in the ground state's filling of the d and f orbitals, and kept that filling. Here k is in the reciprocal axes of the conventional cell.", "Band gap in r²SCAN+U itself, by our DFT code in the ground state: 1.29 eV, direct, at the zone-boundary point k = (0.5, 0, 0).", "Moments within atomic spheres in LAK: Ce 0.94 μB (r²SCAN+U has 0.95)."]}, "run_times": {"this_calculation": ["VASP, LAK ground state and band-edge search, including its r²SCAN+U start (28 atoms, 24 k-points, spin-polarised): 71 min on 16 vCPUs (AMD EPYC)."]}}